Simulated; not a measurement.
{"material": "HfIr₃ on InP(001)", "family": "metallic compounds on III–V and II–VI semiconductors", "design": {"semiconductor": "InP", "face": "(001)", "contact": "HfIr3"}, "name": "HfIr₃ on InP(001)", "semiconductor": "InP", "semiconductor_face": "(001)", "contact": "HfIr3", "contact_structure": "relaxed from COD 1522740", "contact_space_group": "Pm-3m", "spin": "none, so any magnetic order is left out", "terminating_element": null, "segregated_element": null, "method": "Periodic cells of alternating semiconductor and contact, each with two interfaces and its own orientation of the contact, which takes the strain. The learned potential PET-MAD chose each cell's endings and arrangement. Our DFT code then relaxed all but the semiconductor's middle in r²SCAN (PAW, 480 eV). A barrier joins r²SCAN's Fermi level to the bulk's HSE06 band edges through the electrostatic potential in that middle, with spin–orbit coupling in the valence edge. It and the interface energy are means of the cell's two interfaces. The interface energy is against the bulk semiconductor and the strained contact, whose strain energy is the learned potential's, at the chemical potentials given, which are in the middle of any range that is left free, and against the pure element for any added atoms. That with no reservoir has each cell at the potentials that favour it least, of those that the two crystals allow. A relaxation has settled once its forces are under 0.12 eV/Å and the next step promises under 0.03 eV, or once they are under 0.35 eV/Å and two steps have gained under 0.03 eV.", "check_against_measurements": {"summary": "This method failed its comparison with measurements on such contacts. Against 47 published barriers of cleanly laid contacts on III–V crystals, nearly all pure metals and two on an antimony-covered face, it was 0.30 eV off (root mean square), and 0.19 eV too low on average. The difference between two contacts on one crystal was 0.22 eV off, which is worse than the 0.17 eV of predicting none, though the difference between two semiconductors under one metal did beat that. These compounds, the ordered alloys and interface energies are unchecked. So these values are this method's, and aren't known to be a real contact's.", "properties": {}}, "notes": ["every interface is clean and at 0 K; the search lets the outer 3 to 4 Å of each crystal mix, which for a reactive metal can take up most or all of the contact, as that may be only 11 Å thick", "the search is short and can miss the lowest arrangement, and the barriers have no image lowering or band bending", "the k-mesh is shifted to leave out the zone's centre, so states at a band's very edge aren't sampled; a negative barrier means that the Fermi level lies in the band, and its size is rough", "VASP supplied the band edges' small steps from the k-mesh to the true extrema, and the spin–orbit shift"], "caution": "Some of these results are doubtful; see the notes after them.", "electron_barrier_eV": 0.47, "hole_barrier_eV": 0.87, "hse06_band_gap_eV": 1.34, "interface_energy_J_per_m2": 0.24, "interface_energy_with_no_reservoir_J_per_m2": 0.71, "values_are": "means over the cells", "cells_without_a_result": 0, "barrier_standard_error_eV": 0.09, "barrier_standard_error_is": "from these cells' scatter", "chemical_potentials_against_the_elements_eV": {"In": -0.38, "P": -0.38, "Hf": -1.7, "Ir": -0.57}, "cells": [{"contact_face": "(110)", "contact_strains_percent": [5.9, -0.2], "area_angstrom2": 69.7, "formula": "Hf15In32Ir39P38", "electron_barrier_eV": 0.61, "hole_barrier_eV": 0.73, "interface_energy_J_per_m2": 0.29, "k_mesh": [4, 2, 1], "largest_force_eV_per_angstrom": 0.074, "relaxation_settled": true, "thickest_mixed_layer_angstrom": 0.0, "contact_atoms": 54, "contact_atoms_over_3.6_angstrom_from_the_semiconductors": 30, "structure_from_the_learned_potential": {"lattice_angstrom": [[4.174, 4.174, 0.0], [-8.349, 8.349, 0.0], [0.998, -1.802, 37.72]], "species": ["Hf", "Hf", "Hf", "Ir", "Ir", "Ir", "Ir", "Ir", "Ir", "Ir", "Ir", "Ir", "Hf", "Hf", "Ir", "Hf", "Ir", "Ir", "P", "P", "P", "P", "P", "In", "In", "In", "In", "P", "P", "P", "P", "In", "In", "In", "In", "P", "P", "P", "P", "In", "In", "In", "In", "P", "P", "P", "P", "In", "In", "In", "In", "P", "P", "P", "P", "In", "In", "In", "In", "P", "P", "P", "P", "In", "In", "In", "In", "P", "P", "P", "P", "In", "In", "In", "In", "P", "P", "P", "P", "In", "In", "In", "In", "P", "P", "P", "P", "P", "Ir", "Ir", "Hf", "Ir", "Hf", "Hf", "Ir", "Ir", "Ir", "Ir", "Ir", "Ir", "Ir", "Ir", "Ir", "Hf", "Hf", "Hf", "Ir", "Ir", "Ir", "Ir", "Ir", "Ir", "Hf", "Hf", "Hf", "Ir", "Ir", "Ir", "Ir", "Ir", "Ir", "Ir", "Ir", "Ir"], "cartesian_positions_angstrom": [[-4.345, 6.844, -16.168], [-1.577, 4.051, -16.131], [1.207, 1.296, -16.11], [-2.276, 8.947, -16.07], [0.536, 6.135, -16.051], [3.298, 3.362, -16.049], [-1.829, 6.575, -14.743], [-4.09, 4.336, -14.73], [-6.827, 7.161, -14.706], [-4.715, 9.266, -14.679], [0.928, 3.766, -14.669], [-1.291, 1.533, -14.653], [-2.349, 8.949, -13.425], [-5.009, 11.615, -13.388], [-4.328, 6.813, -13.371], [0.49, 6.16, -13.337], [-1.616, 4.062, -13.324], [1.253, 1.338, -13.072], [-6.275, 7.589, -12.47], [-2.252, 6.221, -12.458], [-3.878, 4.584, -12.389], [0.603, 3.58, -12.364], [-1.019, 1.904, -12.337], [-5.874, 10.283, -10.496], [-2.925, 10.55, -10.278], [1.664, 6.152, -10.126], [-1.265, 6.309, -10.1], [-2.076, 8.454, -8.949], [-2.028, 4.175, -8.867], [-6.321, 8.352, -8.854], [2.078, 3.999, -8.857], [4.129, 4.181, -7.356], [0.02, 4.12, -7.344], [0.022, 8.443, -7.416], [-4.168, 8.304, -7.433], [-0.006, 2.062, -5.862], [0.0, 6.292, -5.948], [-4.169, 6.286, -5.89], [-4.171, 10.402, -5.924], [-2.087, 10.436, -4.428], [-6.262, 10.436, -4.428], [2.087, 6.262, -4.428], [-2.087, 6.262, -4.428], [-6.262, 8.349, -2.952], [2.087, 4.174, -2.952], [-2.087, 4.174, -2.952], [-2.087, 8.349, -2.952], [0.0, 8.349, -1.476], [-4.174, 8.349, -1.476], [4.174, 4.174, -1.476], [0.0, 4.174, -1.476], [-4.174, 6.262, 0.0], [-4.174, 10.436, 0.0], [0.0, 2.087, 0.0], [0.0, 6.262, 0.0], [2.087, 6.262, 1.476], [-2.087, 6.262, 1.476], [-2.087, 10.436, 1.476], [2.087, 2.087, 1.476], [-2.087, 4.174, 2.952], [-2.087, 8.349, 2.952], [-6.262, 8.349, 2.952], [2.087, 4.174, 2.952], [4.174, 4.174, 4.428], [0.0, 4.174, 4.428], [0.0, 8.349, 4.428], [-4.174, 8.349, 4.428], [-0.028, 2.082, 5.89], [0.033, 6.258, 5.925], [-4.152, 6.268, 5.86], [-4.207, 10.436, 5.947], [-2.034, 10.416, 7.342], [1.991, 2.065, 7.415], [2.131, 6.256, 7.435], [-2.097, 6.307, 7.355], [-1.92, 8.36, 8.853], [-2.098, 4.235, 8.856], [-6.264, 8.29, 8.865], [1.978, 4.165, 8.952], [-4.222, 11.699, 10.098], [-4.072, 8.774, 10.126], [-0.123, 5.012, 10.276], [0.144, 7.959, 10.494], [-3.971, 7.277, 12.34], [-5.647, 5.656, 12.364], [1.696, 1.782, 12.393], [0.056, 0.154, 12.46], [-1.312, 4.179, 12.472], [-3.406, 5.005, 13.079], [-6.136, 7.87, 13.328], [-4.057, 9.938, 13.341], [-0.537, 2.232, 13.37], [-1.165, 7.09, 13.382], [1.506, 4.428, 13.423], [-3.61, 7.549, 14.66], [-1.666, 9.501, 14.672], [1.178, 6.792, 14.674], [-0.882, 4.739, 14.703], [1.941, 1.996, 14.733], [3.878, 3.907, 14.749], [-1.266, 7.132, 16.048], [-4.035, 9.892, 16.056], [1.505, 4.357, 16.07], [-3.37, 5.051, 16.106], [-6.124, 7.829, 16.143], [-0.568, 2.25, 16.166], [-0.937, 4.689, 17.477], [-3.704, 7.463, 17.469], [1.863, 1.905, 17.49], [1.161, 6.789, 17.456], [-1.598, 9.575, 17.469], [3.962, 3.995, 17.491], [-1.272, 7.137, 18.851], [-4.05, 9.911, 18.859], [1.517, 4.348, 18.869], [-3.352, 5.038, 18.841], [-6.135, 7.826, 18.868], [-0.568, 2.255, 18.876], [1.168, 6.78, 20.226], [-1.615, 9.582, 20.238], [3.963, 3.992, 20.27], [-0.911, 4.692, 20.24], [-3.704, 7.487, 20.254], [1.858, 1.898, 20.258]]}, "structure_relaxed_in_r2scan": {"lattice_angstrom": [[4.174, 4.174, 0.0], [-8.349, 8.349, 0.0], [0.978, -1.817, 37.678]], "species": ["Hf", "Hf", "Hf", "Ir", "Ir", "Ir", "Ir", "Ir", "Ir", "Ir", "Ir", "Ir", "Hf", "Hf", "Ir", "Hf", "Ir", "Ir", "P", "P", "P", "P", "P", "In", "In", "In", "In", "P", "P", "P", "P", "In", "In", "In", "In", "P", "P", "P", "P", "In", "In", "In", "In", "P", "P", "P", "P", "In", "In", "In", "In", "P", "P", "P", "P", "In", "In", "In", "In", "P", "P", "P", "P", "In", "In", "In", "In", "P", "P", "P", "P", "In", "In", "In", "In", "P", "P", "P", "P", "In", "In", "In", "In", "P", "P", "P", "P", "P", "Ir", "Ir", "Hf", "Ir", "Hf", "Hf", "Ir", "Ir", "Ir", "Ir", "Ir", "Ir", "Ir", "Ir", "Ir", "Hf", "Hf", "Hf", "Ir", "Ir", "Ir", "Ir", "Ir", "Ir", "Hf", "Hf", "Hf", "Ir", "Ir", "Ir", "Ir", "Ir", "Ir", "Ir", "Ir", "Ir"], "cartesian_positions_angstrom": [[-4.324, 6.838, -16.139], [-1.546, 4.058, -16.124], [1.226, 1.304, -16.095], [-2.258, 8.94, -16.055], [0.56, 6.145, -16.042], [3.313, 3.374, -16.036], [-1.821, 6.554, -14.707], [-4.046, 4.339, -14.704], [-6.806, 7.184, -14.666], [-4.697, 9.281, -14.622], [0.923, 3.757, -14.648], [-1.265, 1.567, -14.633], [-2.325, 8.971, -13.423], [-4.987, 11.614, -13.378], [-4.303, 6.823, -13.364], [0.509, 6.159, -13.338], [-1.582, 4.07, -13.3], [1.246, 1.334, -13.083], [-6.232, 7.608, -12.453], [-2.221, 6.258, -12.46], [-3.863, 4.577, -12.388], [0.635, 3.582, -12.369], [-1.035, 1.856, -12.347], [-5.855, 10.283, -10.467], [-2.932, 10.531, -10.29], [1.611, 6.153, -10.112], [-1.261, 6.302, -10.064], [-2.083, 8.449, -8.944], [-2.045, 4.169, -8.862], [-6.338, 8.336, -8.861], [2.067, 4.003, -8.848], [4.123, 4.19, -7.356], [0.008, 4.119, -7.341], [0.008, 8.444, -7.408], [-4.184, 8.297, -7.439], [-0.01, 2.067, -5.86], [-0.002, 6.292, -5.945], [-4.169, 6.286, -5.885], [-4.174, 10.403, -5.93], [-2.087, 10.436, -4.428], [-6.262, 10.436, -4.428], [2.087, 6.262, -4.428], [-2.087, 6.262, -4.428], [-6.262, 8.349, -2.952], [2.087, 4.174, -2.952], [-2.087, 4.174, -2.952], [-2.087, 8.349, -2.952], [0.0, 8.349, -1.476], [-4.174, 8.349, -1.476], [4.174, 4.174, -1.476], [0.0, 4.174, -1.476], [-4.174, 6.262, 0.0], [-4.174, 10.436, 0.0], [0.0, 2.087, 0.0], [0.0, 6.262, 0.0], [2.087, 6.262, 1.476], [-2.087, 6.262, 1.476], [-2.087, 10.436, 1.476], [2.087, 2.087, 1.476], [-2.087, 4.174, 2.952], [-2.087, 8.349, 2.952], [-6.262, 8.349, 2.952], [2.087, 4.174, 2.952], [4.174, 4.174, 4.428], [0.0, 4.174, 4.428], [0.0, 8.349, 4.428], [-4.174, 8.349, 4.428], [-0.023, 2.082, 5.886], [0.035, 6.261, 5.932], [-4.153, 6.272, 5.862], [-4.204, 10.439, 5.947], [-2.031, 10.428, 7.344], [1.994, 2.079, 7.411], [2.141, 6.271, 7.442], [-2.102, 6.314, 7.359], [-1.913, 8.37, 8.852], [-2.071, 4.252, 8.865], [-6.255, 8.306, 8.866], [1.992, 4.17, 8.949], [-4.212, 11.695, 10.073], [-4.064, 8.822, 10.117], [-0.091, 5.02, 10.295], [0.157, 7.942, 10.472], [-3.931, 7.301, 12.356], [-5.654, 5.628, 12.381], [1.699, 1.777, 12.395], [0.018, 0.134, 12.471], [-1.335, 4.145, 12.46], [-3.407, 5.02, 13.093], [-6.145, 7.843, 13.308], [-4.056, 9.925, 13.348], [-0.548, 2.217, 13.373], [-1.169, 7.078, 13.389], [1.479, 4.413, 13.427], [-3.643, 7.525, 14.648], [-1.654, 9.516, 14.661], [1.168, 6.787, 14.627], [-0.91, 4.723, 14.673], [1.938, 1.962, 14.709], [3.895, 3.905, 14.715], [-1.274, 7.129, 16.046], [-4.045, 9.876, 16.052], [1.51, 4.348, 16.061], [-3.377, 5.042, 16.106], [-6.129, 7.806, 16.137], [-0.567, 2.237, 16.145], [-0.949, 4.667, 17.451], [-3.707, 7.465, 17.464], [1.855, 1.886, 17.468], [1.165, 6.782, 17.432], [-1.614, 9.556, 17.47], [3.958, 3.986, 17.474], [-1.27, 7.122, 18.837], [-4.047, 9.9, 18.85], [1.511, 4.335, 18.844], [-3.357, 5.03, 18.829], [-6.144, 7.815, 18.854], [-0.567, 2.248, 18.849], [1.174, 6.773, 20.202], [-1.598, 9.585, 20.233], [3.957, 3.991, 20.245], [-0.918, 4.686, 20.209], [-3.715, 7.464, 20.245], [1.865, 1.892, 20.23]]}}, {"contact_face": "(110)", "contact_strains_percent": [0.5, -5.3], "area_angstrom2": 104.6, "formula": "Hf25In48Ir66P54", "electron_barrier_eV": 0.3, "hole_barrier_eV": 1.03, "interface_energy_J_per_m2": 0.51, "k_mesh": [4, 2, 1], "largest_force_eV_per_angstrom": 0.077, "relaxation_settled": true, "thickest_mixed_layer_angstrom": 0.9, "contact_atoms": 91, "contact_atoms_over_3.6_angstrom_from_the_semiconductors": 48, "structure_from_the_learned_potential": {"lattice_angstrom": [[4.174, 8.349, 0.0], [-8.349, 8.349, 0.0], [-1.337, 6.2, 37.818]], "species": ["Hf", "Hf", "Hf", "Hf", "Hf", "Ir", "Ir", "Ir", "Ir", "Ir", "Ir", "Ir", "Ir", "Ir", "Ir", "Ir", "Ir", "Ir", "Ir", "Ir", "Hf", "Hf", "Hf", "Hf", "Hf", "Ir", "P", "Ir", "Ir", "P", "P", "Ir", "Ir", "P", "P", "P", "P", "In", "In", "In", "In", "In", "In", "P", "P", "P", "P", "P", "P", "In", "In", "In", "In", "In", "In", "P", "P", "P", "P", "P", "P", "In", "In", "In", "In", "In", "In", "P", "P", "P", "P", "P", "P", "In", "In", "In", "In", "In", "In", "P", "P", "P", "P", "P", "P", "In", "In", "In", "In", "In", "In", "P", "P", "P", "P", "P", "P", "In", "In", "In", "In", "In", "In", "P", "P", "P", "P", "P", "P", "In", "In", "In", "In", "In", "In", "P", "P", "P", "P", "P", "P", "In", "In", "In", "In", "In", "In", "Ir", "P", "P", "P", "P", "P", "Ir", "Ir", "Ir", "Ir", "Ir", "Hf", "Hf", "Hf", "Hf", "Hf", "Ir", "Ir", "Ir", "Ir", "Ir", "Ir", "Ir", "Ir", "Ir", "Ir", "Ir", "Ir", "Ir", "Ir", "Ir", "Hf", "Hf", "Hf", "Hf", "Hf", "Ir", "Ir", "Ir", "Ir", "Ir", "Ir", "Ir", "Ir", "Ir", "Ir", "Hf", "Hf", "Hf", "Hf", "Hf", "Ir", "Ir", "Ir", "Ir", "Ir", "Ir", "Ir", "Ir", "Ir", "Ir", "Ir", "Ir", "Ir", "Ir", "Ir"], "cartesian_positions_angstrom": [[1.282, 5.316, -16.373], [-3.691, 15.348, -16.34], [-4.516, 8.685, -16.33], [-2.088, 3.625, -16.31], [-1.193, 10.351, -16.282], [-5.788, 11.196, -16.25], [-0.777, 1.147, -16.242], [-3.273, 6.167, -16.228], [0.048, 7.822, -16.216], [-2.429, 12.859, -16.206], [-6.821, 9.123, -14.897], [-1.004, 5.687, -14.878], [-4.769, 13.226, -14.868], [0.175, 3.266, -14.866], [2.35, 7.373, -14.857], [-5.566, 6.584, -14.848], [-2.22, 8.26, -14.842], [1.138, 9.831, -14.822], [-3.498, 10.77, -14.818], [-0.194, 12.445, -14.776], [-3.215, 6.149, -13.465], [0.065, 7.645, -13.45], [-0.651, 0.99, -13.438], [-2.58, 12.878, -13.435], [-5.992, 11.274, -13.421], [-2.051, 3.596, -13.354], [2.1, 5.7, -13.307], [-4.547, 8.735, -13.249], [-1.182, 10.349, -13.122], [-6.585, 7.669, -13.087], [-2.386, 8.441, -12.517], [0.132, 4.944, -12.512], [-4.334, 14.905, -12.458], [1.031, 10.004, -12.416], [-0.085, 12.328, -12.404], [-4.387, 10.512, -11.63], [0.126, 2.74, -11.643], [-1.326, 6.132, -10.562], [2.074, 6.154, -10.495], [-2.131, 10.48, -10.43], [-2.896, 14.621, -10.285], [-1.862, 2.067, -10.117], [-6.332, 10.467, -10.01], [-1.979, 8.264, -9.049], [-2.106, 12.565, -8.934], [2.076, 8.234, -8.859], [-6.306, 8.238, -8.83], [-2.113, 4.272, -8.88], [2.111, 4.281, -8.716], [-0.024, -0.037, -7.32], [-0.043, 4.221, -7.338], [-0.023, 8.386, -7.397], [-0.022, 12.582, -7.415], [-4.088, 8.275, -7.502], [-4.128, 12.482, -7.322], [-0.009, 2.093, -5.913], [-0.01, 6.313, -5.892], [-0.007, 10.479, -5.939], [-4.168, 6.276, -5.914], [-4.158, 10.349, -5.948], [-4.164, 14.576, -5.869], [-6.262, 6.262, -4.428], [-6.262, 10.436, -4.428], [2.087, 6.262, -4.428], [-2.087, 2.087, -4.428], [-2.087, 6.262, -4.428], [-2.087, 10.436, -4.428], [-6.262, 8.349, -2.952], [2.087, 4.174, -2.952], [2.087, 8.349, -2.952], [-2.087, 4.174, -2.952], [-2.087, 8.349, -2.952], [-2.087, 12.524, -2.952], [0.0, 12.524, -1.476], [-4.174, 8.349, -1.476], [-4.174, 12.524, -1.476], [0.0, 0.0, -1.476], [0.0, 4.174, -1.476], [0.0, 8.349, -1.476], [-4.174, 6.262, 0.0], [-4.174, 10.436, 0.0], [-4.174, 14.611, 0.0], [0.0, 2.087, 0.0], [0.0, 6.262, 0.0], [0.0, 10.436, 0.0], [-2.087, 2.087, 1.476], [-2.087, 6.262, 1.476], [-2.087, 10.436, 1.476], [-2.087, 14.611, 1.476], [-6.262, 10.436, 1.476], [2.087, 6.262, 1.476], [-2.087, 4.174, 2.952], [-2.087, 8.349, 2.952], [-2.087, 12.524, 2.952], [-6.262, 8.349, 2.952], [2.087, 4.174, 2.952], [2.087, 8.349, 2.952], [0.0, 0.0, 4.428], [0.0, 4.174, 4.428], [0.0, 8.349, 4.428], [-4.174, 4.174, 4.428], [-4.174, 8.349, 4.428], [-4.174, 12.524, 4.428], [-0.035, 2.079, 5.924], [0.015, 6.276, 5.895], [-0.006, 10.426, 5.905], [-4.223, 6.244, 5.915], [-4.129, 10.444, 5.899], [-4.136, 14.617, 5.941], [-2.088, 14.607, 7.504], [-6.239, 10.363, 7.302], [2.105, 6.419, 7.356], [-2.137, 2.088, 7.418], [-2.096, 6.227, 7.314], [-2.062, 10.416, 7.421], [1.905, 4.224, 8.662], [-2.241, 8.273, 8.803], [-2.11, 4.196, 8.859], [-6.16, 8.381, 8.922], [2.154, 8.41, 9.0], [-1.955, 12.454, 8.993], [-4.402, 12.358, 9.934], [-0.133, 8.296, 10.131], [-0.03, 3.806, 10.311], [0.187, 0.632, 10.435], [-3.959, 4.816, 10.543], [-4.185, 7.921, 10.624], [-2.361, 12.112, 11.484], [-1.318, 10.023, 11.896], [0.45, 6.48, 12.01], [-3.708, 14.688, 12.028], [-5.56, 9.996, 12.064], [-2.088, 3.021, 12.12], [-3.398, 9.756, 12.813], [-0.852, 4.812, 12.867], [-6.751, 8.184, 12.884], [-0.01, 11.604, 12.914], [2.513, 6.49, 12.951], [0.369, 2.325, 13.035], [1.279, 8.998, 13.046], [-2.172, 7.298, 13.052], [-5.387, 5.73, 13.077], [-4.662, 12.33, 13.096], [-1.059, 9.426, 14.332], [-2.345, 11.952, 14.361], [0.158, 6.947, 14.396], [3.526, 8.583, 14.428], [1.397, 4.444, 14.429], [-4.417, 7.803, 14.441], [-3.557, 14.427, 14.445], [-5.692, 10.268, 14.458], [-3.126, 5.275, 14.462], [-1.91, 2.752, 14.474], [1.213, 9.022, 15.796], [-2.102, 7.384, 15.802], [0.382, 2.344, 15.825], [-4.632, 12.357, 15.826], [-5.453, 5.665, 15.827], [-3.349, 9.87, 15.862], [-0.063, 11.519, 15.872], [2.47, 6.516, 15.874], [-6.717, 8.177, 15.902], [-0.86, 4.856, 15.905], [0.179, 6.946, 17.269], [-2.34, 11.943, 17.266], [3.504, 8.613, 17.277], [-3.164, 5.267, 17.271], [-5.66, 10.27, 17.275], [1.438, 4.426, 17.276], [-1.07, 9.432, 17.279], [-3.582, 14.441, 17.272], [-1.924, 2.762, 17.282], [-4.413, 7.764, 17.264], [1.22, 9.029, 18.704], [-5.464, 5.676, 18.691], [0.385, 2.348, 18.686], [-2.125, 7.348, 18.69], [-4.626, 12.364, 18.697], [2.483, 6.522, 18.695], [-0.04, 11.526, 18.7], [-6.71, 8.188, 18.707], [-0.862, 4.848, 18.706], [-3.378, 9.85, 18.693], [-1.089, 9.423, 20.115], [-3.565, 14.453, 20.126], [-1.901, 2.765, 20.121], [-4.424, 7.746, 20.119], [1.446, 4.431, 20.114], [0.184, 6.944, 20.11], [-2.357, 11.936, 20.116], [3.526, 8.628, 20.134], [-3.164, 5.271, 20.118], [-5.68, 10.282, 20.127]]}, "structure_relaxed_in_r2scan": {"lattice_angstrom": [[4.174, 8.349, 0.0], [-8.349, 8.349, 0.0], [-1.338, 6.196, 37.823]], "species": ["Hf", "Hf", "Hf", "Hf", "Hf", "Ir", "Ir", "Ir", "Ir", "Ir", "Ir", "Ir", "Ir", "Ir", "Ir", "Ir", "Ir", "Ir", "Ir", "Ir", "Hf", "Hf", "Hf", "Hf", "Hf", "Ir", "P", "Ir", "Ir", "P", "P", "Ir", "Ir", "P", "P", "P", "P", "In", "In", "In", "In", "In", "In", "P", "P", "P", "P", "P", "P", "In", "In", "In", "In", "In", "In", "P", "P", "P", "P", "P", "P", "In", "In", "In", "In", "In", "In", "P", "P", "P", "P", "P", "P", "In", "In", "In", "In", "In", "In", "P", "P", "P", "P", "P", "P", "In", "In", "In", "In", "In", "In", "P", "P", "P", "P", "P", "P", "In", "In", "In", "In", "In", "In", "P", "P", "P", "P", "P", "P", "In", "In", "In", "In", "In", "In", "P", "P", "P", "P", "P", "P", "In", "In", "In", "In", "In", "In", "Ir", "P", "P", "P", "P", "P", "Ir", "Ir", "Ir", "Ir", "Ir", "Hf", "Hf", "Hf", "Hf", "Hf", "Ir", "Ir", "Ir", "Ir", "Ir", "Ir", "Ir", "Ir", "Ir", "Ir", "Ir", "Ir", "Ir", "Ir", "Ir", "Hf", "Hf", "Hf", "Hf", "Hf", "Ir", "Ir", "Ir", "Ir", "Ir", "Ir", "Ir", "Ir", "Ir", "Ir", "Hf", "Hf", "Hf", "Hf", "Hf", "Ir", "Ir", "Ir", "Ir", "Ir", "Ir", "Ir", "Ir", "Ir", "Ir", "Ir", "Ir", "Ir", "Ir", "Ir"], "cartesian_positions_angstrom": [[1.298, 5.309, -16.364], [-3.684, 15.348, -16.341], [-4.494, 8.703, -16.319], [-2.082, 3.63, -16.315], [-1.186, 10.356, -16.288], [-5.772, 11.202, -16.25], [-0.77, 1.146, -16.26], [-3.252, 6.169, -16.238], [0.051, 7.817, -16.228], [-2.424, 12.858, -16.217], [-6.805, 9.134, -14.92], [-0.996, 5.675, -14.879], [-4.756, 13.25, -14.854], [0.169, 3.268, -14.873], [2.357, 7.368, -14.872], [-5.534, 6.598, -14.884], [-2.216, 8.29, -14.825], [1.143, 9.836, -14.814], [-3.481, 10.796, -14.767], [-0.174, 12.439, -14.774], [-3.22, 6.154, -13.472], [0.068, 7.638, -13.462], [-0.623, 0.96, -13.445], [-2.546, 12.946, -13.442], [-6.03, 11.297, -13.419], [-2.017, 3.548, -13.243], [2.13, 5.727, -13.306], [-4.56, 8.721, -13.299], [-1.173, 10.351, -13.117], [-6.609, 7.654, -13.17], [-2.406, 8.453, -12.514], [0.172, 5.014, -12.507], [-4.327, 14.958, -12.428], [1.042, 9.956, -12.435], [-0.088, 12.356, -12.401], [-4.418, 10.48, -11.663], [0.022, 2.788, -11.72], [-1.282, 6.195, -10.532], [2.064, 6.131, -10.514], [-2.137, 10.47, -10.452], [-2.863, 14.608, -10.29], [-1.852, 2.061, -10.086], [-6.357, 10.47, -10.041], [-1.992, 8.287, -9.017], [-2.104, 12.545, -8.933], [2.074, 8.212, -8.858], [-6.32, 8.247, -8.831], [-2.124, 4.286, -8.892], [2.083, 4.266, -8.719], [-0.035, -0.05, -7.323], [-0.067, 4.209, -7.341], [-0.019, 8.393, -7.387], [-0.023, 12.581, -7.412], [-4.099, 8.281, -7.494], [-4.139, 12.464, -7.34], [-0.01, 2.084, -5.908], [-0.012, 6.305, -5.889], [-0.004, 10.483, -5.924], [-4.173, 6.278, -5.908], [-4.163, 10.35, -5.933], [-4.167, 14.561, -5.872], [-6.262, 6.262, -4.428], [-6.262, 10.436, -4.428], [2.087, 6.262, -4.428], [-2.087, 2.087, -4.428], [-2.087, 6.262, -4.428], [-2.087, 10.436, -4.428], [-6.262, 8.349, -2.952], [2.087, 4.174, -2.952], [2.087, 8.349, -2.952], [-2.087, 4.174, -2.952], [-2.087, 8.349, -2.952], [-2.087, 12.524, -2.952], [0.0, 12.524, -1.476], [-4.174, 8.349, -1.476], [-4.174, 12.524, -1.476], [0.0, 0.0, -1.476], [0.0, 4.174, -1.476], [0.0, 8.349, -1.476], [-4.174, 6.262, 0.0], [-4.174, 10.436, 0.0], [-4.174, 14.611, 0.0], [0.0, 2.087, 0.0], [0.0, 6.262, 0.0], [0.0, 10.436, 0.0], [-2.087, 2.087, 1.476], [-2.087, 6.262, 1.476], [-2.087, 10.436, 1.476], [-2.087, 14.611, 1.476], [-6.262, 10.436, 1.476], [2.087, 6.262, 1.476], [-2.087, 4.174, 2.952], [-2.087, 8.349, 2.952], [-2.087, 12.524, 2.952], [-6.262, 8.349, 2.952], [2.087, 4.174, 2.952], [2.087, 8.349, 2.952], [0.0, 0.0, 4.428], [0.0, 4.174, 4.428], [0.0, 8.349, 4.428], [-4.174, 4.174, 4.428], [-4.174, 8.349, 4.428], [-4.174, 12.524, 4.428], [-0.042, 2.082, 5.921], [0.008, 6.279, 5.888], [-0.013, 10.428, 5.906], [-4.228, 6.246, 5.906], [-4.145, 10.443, 5.894], [-4.143, 14.618, 5.923], [-2.1, 14.609, 7.496], [-6.249, 10.348, 7.319], [2.101, 6.427, 7.351], [-2.144, 2.109, 7.433], [-2.102, 6.232, 7.314], [-2.078, 10.412, 7.421], [1.913, 4.226, 8.652], [-2.266, 8.27, 8.809], [-2.095, 4.222, 8.881], [-6.193, 8.364, 8.938], [2.142, 8.421, 8.991], [-1.977, 12.461, 8.972], [-4.391, 12.364, 9.939], [-0.15, 8.315, 10.127], [0.009, 3.797, 10.335], [0.136, 0.576, 10.479], [-3.99, 4.8, 10.534], [-4.208, 7.908, 10.638], [-2.356, 12.103, 11.518], [-1.282, 10.013, 11.909], [0.448, 6.503, 11.994], [-3.692, 14.684, 12.002], [-5.556, 9.981, 12.055], [-2.089, 3.036, 12.116], [-3.385, 9.779, 12.823], [-0.825, 4.815, 12.876], [-6.746, 8.173, 12.897], [0.004, 11.595, 12.962], [2.518, 6.499, 12.951], [0.391, 2.326, 13.012], [1.298, 9.018, 13.048], [-2.162, 7.3, 13.052], [-5.377, 5.738, 13.052], [-4.666, 12.334, 13.058], [-1.058, 9.438, 14.331], [-2.341, 11.947, 14.337], [0.177, 6.944, 14.373], [3.539, 8.582, 14.411], [1.412, 4.44, 14.416], [-4.408, 7.8, 14.408], [-3.554, 14.43, 14.431], [-5.674, 10.251, 14.441], [-3.112, 5.272, 14.423], [-1.89, 2.764, 14.469], [1.22, 9.022, 15.797], [-2.098, 7.381, 15.796], [0.394, 2.341, 15.829], [-4.621, 12.354, 15.824], [-5.443, 5.666, 15.821], [-3.343, 9.864, 15.858], [-0.043, 11.525, 15.864], [2.481, 6.513, 15.87], [-6.7, 8.172, 15.89], [-0.847, 4.862, 15.895], [0.189, 6.947, 17.275], [-2.327, 11.941, 17.264], [3.522, 8.614, 17.289], [-3.154, 5.27, 17.271], [-5.656, 10.274, 17.284], [1.45, 4.417, 17.277], [-1.05, 9.425, 17.273], [-3.567, 14.436, 17.276], [-1.898, 2.751, 17.285], [-4.401, 7.759, 17.267], [1.235, 9.024, 18.703], [-5.447, 5.671, 18.683], [0.4, 2.349, 18.699], [-2.113, 7.345, 18.687], [-4.61, 12.358, 18.69], [2.49, 6.517, 18.694], [-0.024, 11.516, 18.693], [-6.696, 8.184, 18.702], [-0.852, 4.85, 18.696], [-3.368, 9.847, 18.689], [-1.082, 9.428, 20.104], [-3.555, 14.452, 20.11], [-1.889, 2.758, 20.11], [-4.415, 7.749, 20.117], [1.46, 4.437, 20.11], [0.195, 6.945, 20.096], [-2.33, 11.938, 20.101], [3.537, 8.625, 20.123], [-3.154, 5.268, 20.106], [-5.662, 10.282, 20.118]]}}, {"contact_face": "(100)", "contact_strains_percent": [5.9, 5.9], "area_angstrom2": 69.7, "formula": "Hf13In32Ir39P36", "electron_barrier_eV": 0.5, "hole_barrier_eV": 0.84, "interface_energy_J_per_m2": -0.06, "rough_electron_barriers_at_the_semiconductors_upper_and_lower_faces_from_the_field_in_its_middle_eV": [0.33, 0.67], "k_mesh": [4, 4, 1], "largest_force_eV_per_angstrom": 0.069, "relaxation_settled": true, "thickest_mixed_layer_angstrom": 0.4, "contact_atoms": 52, "contact_atoms_over_3.6_angstrom_from_the_semiconductors": 27, "structure_from_the_learned_potential": {"lattice_angstrom": [[8.349, 0.0, 0.0], [0.0, 8.349, 0.0], [-2.335, 2.182, 36.343]], "species": ["Ir", "Hf", "Ir", "Ir", "Ir", "Hf", "Hf", "Hf", "Ir", "Ir", "P", "Ir", "Ir", "Ir", "P", "P", "P", "Ir", "In", "In", "In", "In", "P", "P", "P", "P", "In", "In", "In", "In", "P", "P", "P", "P", "In", "In", "In", "In", "P", "P", "P", "P", "In", "In", "In", "In", "P", "P", "P", "P", "In", "In", "In", "In", "P", "P", "P", "P", "In", "In", "In", "In", "P", "P", "P", "P", "In", "In", "In", "In", "P", "P", "P", "P", "In", "In", "In", "In", "P", "P", "Hf", "Ir", "Ir", "Ir", "Ir", "P", "P", "Ir", "Hf", "Hf", "Ir", "Ir", "Ir", "Ir", "Hf", "Hf", "Ir", "Ir", "Ir", "Ir", "Ir", "Ir", "Ir", "Ir", "Hf", "Hf", "Hf", "Hf", "Ir", "Ir", "Ir", "Ir", "Ir", "Ir", "Ir", "Ir", "Ir", "Ir", "Ir", "Ir"], "cartesian_positions_angstrom": [[4.433, 8.25, -14.564], [2.28, 1.944, -14.6], [0.283, 4.064, -14.508], [4.448, 4.128, -14.478], [0.255, 8.246, -14.476], [6.513, 6.166, -14.541], [6.483, 2.028, -14.456], [2.362, 6.21, -14.422], [6.5, 8.176, -12.604], [6.605, 4.178, -12.566], [1.285, 3.982, -12.469], [4.45, 6.319, -12.461], [0.285, 6.041, -12.443], [0.089, 2.066, -12.372], [4.228, 0.372, -12.36], [0.463, 8.236, -12.216], [4.424, 4.06, -12.198], [3.004, 2.383, -12.118], [2.423, 6.27, -10.624], [6.466, 6.23, -10.52], [6.589, 2.138, -10.462], [1.683, 2.02, -9.909], [6.276, 0.01, -8.956], [6.277, 4.195, -8.883], [2.067, 4.292, -8.836], [2.065, 8.158, -8.803], [4.179, 4.172, -7.402], [4.208, 8.35, -7.416], [-0.016, 4.219, -7.358], [-0.054, 8.31, -7.37], [4.186, 6.264, -5.913], [4.18, 2.082, -5.92], [-0.016, 6.267, -5.861], [0.005, 2.086, -5.923], [6.262, 2.087, -4.428], [6.262, 6.262, -4.428], [2.087, 2.087, -4.428], [2.087, 6.262, -4.428], [6.262, 4.174, -2.952], [6.262, 0.0, -2.952], [2.087, 4.174, -2.952], [2.087, 0.0, -2.952], [0.0, 8.349, -1.476], [0.0, 4.174, -1.476], [4.174, 8.349, -1.476], [4.174, 4.174, -1.476], [0.0, 2.087, 0.0], [0.0, 6.262, 0.0], [4.174, 2.087, 0.0], [4.174, 6.262, 0.0], [2.087, 6.262, 1.476], [2.087, 2.087, 1.476], [6.262, 6.262, 1.476], [6.262, 2.087, 1.476], [2.087, 0.0, 2.952], [2.087, 4.174, 2.952], [6.262, 0.0, 2.952], [6.262, 4.174, 2.952], [4.174, 4.174, 4.428], [4.174, 8.349, 4.428], [0.0, 4.174, 4.428], [0.0, 0.0, 4.428], [4.122, 6.257, 5.909], [4.12, 2.09, 5.909], [0.053, 6.257, 5.91], [0.053, 2.09, 5.91], [6.261, 2.173, 7.266], [6.261, 6.177, 7.268], [2.086, 2.073, 7.496], [2.088, 6.272, 7.495], [6.257, 8.35, 8.556], [6.258, 4.174, 8.835], [2.083, 4.171, 8.939], [2.084, 8.345, 9.061], [8.049, 8.344, 10.284], [4.468, 0.006, 10.287], [4.228, 4.17, 10.426], [8.282, 4.171, 10.427], [6.257, 5.935, 12.114], [6.259, 2.399, 12.124], [2.08, 0.002, 12.038], [0.084, 1.956, 12.263], [4.084, 6.386, 12.262], [4.082, 1.965, 12.268], [0.082, 6.384, 12.269], [2.083, 5.35, 12.305], [2.082, 3.0, 12.304], [6.26, 8.344, 12.479], [4.163, 4.177, 14.354], [8.343, 4.164, 14.339], [6.256, 2.132, 14.36], [6.259, 6.206, 14.354], [2.083, 2.006, 14.348], [2.085, 6.333, 14.354], [8.297, 8.35, 14.445], [4.218, 8.342, 14.434], [2.066, 4.172, 16.167], [2.092, 8.356, 16.252], [6.268, 4.175, 16.167], [6.253, 8.34, 16.247], [8.347, 6.222, 16.203], [8.357, 2.117, 16.215], [4.169, 6.246, 16.203], [4.158, 2.1, 16.194], [8.333, 4.187, 18.129], [8.344, 8.326, 18.099], [4.155, 4.169, 18.08], [4.174, 8.36, 18.131], [2.069, 6.234, 18.081], [2.078, 2.103, 18.114], [6.253, 6.251, 18.133], [6.261, 2.08, 18.104], [2.097, 4.207, 20.02], [2.07, 8.33, 19.962], [6.183, 4.162, 20.001], [6.303, 8.347, 20.022], [8.381, 6.302, 20.061], [8.339, 2.024, 20.021], [4.156, 6.238, 19.96], [4.177, 2.121, 19.971]]}, "structure_relaxed_in_r2scan": {"lattice_angstrom": [[8.349, 0.0, 0.0], [0.0, 8.349, 0.0], [-2.345, 2.197, 36.323]], "species": ["Ir", "Hf", "Ir", "Ir", "Ir", "Hf", "Hf", "Hf", "Ir", "Ir", "P", "Ir", "Ir", "Ir", "P", "P", "P", "Ir", "In", "In", "In", "In", "P", "P", "P", "P", "In", "In", "In", "In", "P", "P", "P", "P", "In", "In", "In", "In", "P", "P", "P", "P", "In", "In", "In", "In", "P", "P", "P", "P", "In", "In", "In", "In", "P", "P", "P", "P", "In", "In", "In", "In", "P", "P", "P", "P", "In", "In", "In", "In", "P", "P", "P", "P", "In", "In", "In", "In", "P", "P", "Hf", "Ir", "Ir", "Ir", "Ir", "P", "P", "Ir", "Hf", "Hf", "Ir", "Ir", "Ir", "Ir", "Hf", "Hf", "Ir", "Ir", "Ir", "Ir", "Ir", "Ir", "Ir", "Ir", "Hf", "Hf", "Hf", "Hf", "Ir", "Ir", "Ir", "Ir", "Ir", "Ir", "Ir", "Ir", "Ir", "Ir", "Ir", "Ir"], "cartesian_positions_angstrom": [[4.468, 8.204, -14.566], [2.301, 1.942, -14.597], [0.28, 4.045, -14.505], [4.464, 4.119, -14.492], [0.258, 8.243, -14.523], [6.521, 6.157, -14.558], [6.492, 2.019, -14.452], [2.387, 6.171, -14.451], [6.529, 8.175, -12.641], [6.598, 4.186, -12.614], [1.244, 3.942, -12.445], [4.493, 6.333, -12.503], [0.265, 6.022, -12.466], [0.063, 2.022, -12.381], [4.271, 0.425, -12.393], [0.544, 8.214, -12.289], [4.436, 4.058, -12.218], [2.994, 2.411, -12.092], [2.446, 6.268, -10.665], [6.502, 6.23, -10.508], [6.576, 2.167, -10.443], [1.636, 2.03, -9.894], [6.264, 0.015, -8.964], [6.276, 4.213, -8.868], [2.057, 4.315, -8.846], [2.062, 8.15, -8.822], [4.16, 4.175, -7.401], [4.193, 8.349, -7.425], [-0.015, 4.232, -7.353], [-0.057, 8.318, -7.384], [4.185, 6.268, -5.913], [4.18, 2.081, -5.923], [-0.019, 6.282, -5.861], [0.005, 2.092, -5.924], [6.262, 2.087, -4.428], [6.262, 6.262, -4.428], [2.087, 2.087, -4.428], [2.087, 6.262, -4.428], [6.262, 4.174, -2.952], [6.262, 0.0, -2.952], [2.087, 4.174, -2.952], [2.087, 0.0, -2.952], [0.0, 8.349, -1.476], [0.0, 4.174, -1.476], [4.174, 8.349, -1.476], [4.174, 4.174, -1.476], [0.0, 2.087, 0.0], [0.0, 6.262, 0.0], [4.174, 2.087, 0.0], [4.174, 6.262, 0.0], [2.087, 6.262, 1.476], [2.087, 2.087, 1.476], [6.262, 6.262, 1.476], [6.262, 2.087, 1.476], [2.087, 0.0, 2.952], [2.087, 4.174, 2.952], [6.262, 0.0, 2.952], [6.262, 4.174, 2.952], [4.174, 4.174, 4.428], [4.174, 8.349, 4.428], [0.0, 4.174, 4.428], [0.0, 0.0, 4.428], [4.113, 6.258, 5.91], [4.114, 2.091, 5.91], [0.061, 6.258, 5.91], [0.062, 2.091, 5.91], [6.262, 2.175, 7.256], [6.262, 6.176, 7.257], [2.088, 2.079, 7.514], [2.087, 6.27, 7.514], [6.259, 8.351, 8.551], [6.263, 4.175, 8.836], [2.088, 4.174, 8.967], [2.086, 8.35, 9.078], [8.024, 8.348, 10.305], [4.497, 0.002, 10.308], [4.252, 4.177, 10.444], [8.274, 4.177, 10.443], [6.263, 5.922, 12.191], [6.26, 2.426, 12.192], [2.084, 0.001, 11.977], [0.081, 1.965, 12.289], [4.093, 6.384, 12.287], [4.091, 1.966, 12.289], [0.083, 6.387, 12.289], [2.088, 5.332, 12.323], [2.087, 3.019, 12.32], [6.265, 8.349, 12.534], [4.182, 4.177, 14.385], [8.336, 4.168, 14.367], [6.26, 2.1, 14.415], [6.258, 6.248, 14.413], [2.084, 2.012, 14.336], [2.087, 6.337, 14.338], [8.333, 8.352, 14.453], [4.185, 8.348, 14.433], [2.072, 4.173, 16.161], [2.099, 8.354, 16.273], [6.271, 4.174, 16.16], [6.246, 8.346, 16.237], [8.358, 6.216, 16.193], [8.367, 2.13, 16.206], [4.156, 6.244, 16.197], [4.154, 2.11, 16.195], [8.348, 4.182, 18.116], [8.331, 8.339, 18.084], [4.166, 4.177, 18.074], [4.196, 8.358, 18.123], [2.067, 6.232, 18.086], [2.082, 2.11, 18.111], [6.25, 6.255, 18.115], [6.254, 2.088, 18.106], [2.094, 4.201, 20.005], [2.049, 8.324, 19.93], [6.222, 4.172, 19.995], [6.316, 8.341, 20.008], [8.376, 6.289, 20.038], [8.36, 2.039, 20.019], [4.159, 6.238, 19.943], [4.168, 2.149, 19.953]]}}], "notes_on_the_results": {"notes": ["in cells 1, 2 and 3 the two interfaces together are rich in the semiconductor's anions, as the search could choose among a face's endings and add atoms; a real contact with fewer to draw on could have another barrier", "a negative interface energy may mean that the two crystals gain by reacting, or may come from where a free chemical potential was put in its range. The barrier is that of the arrangements found, and another search could give a different one", "the search could add or remove atoms at the chemical potentials given, as if from a reservoir, and the interface energy includes what that gained; had the two crystals been their only source, with pure elements left over, the same cells would give 0.71 J/m², or less if those elements reacted in turn"]}, "run_times": ["structure search with the learned potential PET-MAD, 6 runs (120 to 193 atoms): 453 to 1,086 s each on 16 vCPUs (AMD EPYC, Intel Xeon).", "r²SCAN relaxation in our DFT code, 3 runs (120 to 193 atoms): 148 to 775 s each on 16 vCPUs (AMD EPYC, Intel Xeon).", "r²SCAN single point in our DFT code (124 atoms): 703 s on 16 vCPUs (Intel Xeon).", "r²SCAN single point in our DFT code (193 atoms): 148 s on 60 vCPUs (AMD EPYC).", "r²SCAN single point in our DFT code (120 atoms): 239 s on 16 vCPUs (Intel Xeon)."]}